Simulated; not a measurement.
{"formula": "VRh6Ga", "space_group": "P4/mmm", "property": "orbital make-up of the electronic states", "method": {"name": "r²SCAN, with Löwdin's projections of the states", "program": "our DFT code", "known_error": "In our tests on 61 crystals, our DFT code and VASP agreed within 0.05 eV on a centre and 1 point on a share nine times in ten, but another choice of orbitals often changes a share by 10 to 60% of itself, and typically moves a centre by 0.1 eV, or by 0.3 for an early metal's d and 0.7 for a metal's p."}, "notes": ["Our DFT code projects the states on free atoms' orbitals, made orthogonal by Löwdin's method, and our own script averages over energy, so counts and shares are approximate.", "A shell's centre is the mean energy of the middle 80% of its filled states, over all its element's atoms, and its marks are the means around their 10% and 90% points. Its count includes its share of the bonds, so a formally empty shell has one too.", "Energies are from the Fermi level, and states are counted down to −12 eV, or −17 for V 3d, Ga 4s and Ga 4p. A shell may have gaps between its marks, so its centre is a mean and needn't be a level. Weight in a distant band can pull a mark far out, and the centre too.", "Densities of states are of both spins, and are converged to about 5%, except beside narrow peaks and in dips. Those at the Fermi level are averaged over about 0.1 eV, so beside a steep edge they take in its tail.", "The rest of the states lies in shells that aren't named, such as most elements' outer s, or in no orbital, as between the atoms. Most metals' empty p shells aren't projected on, so their neighbours' counts and shares take in part of that weight."], "values": {"filled_shells": {"V 3d": {"electrons_per_atom": 3.7, "centre_eV": -2.33, "lower_mark_eV": -5.0, "upper_mark_eV": -0.5}, "Rh 4d": {"electrons_per_atom": 8.2, "centre_eV": -2.86, "lower_mark_eV": -5.1, "upper_mark_eV": -0.7}, "Ga 4s": {"electrons_per_atom": 1.2, "centre_eV": -6.87, "lower_mark_eV": -8.8, "upper_mark_eV": -0.8}, "Ga 4p": {"electrons_per_atom": 2.1, "centre_eV": -3.94, "lower_mark_eV": -6.0, "upper_mark_eV": -1.2}}, "states_at_the_fermi_level_per_eV_per_atom": 0.75, "mean_states_per_eV_per_atom_in_ranges_from_the_fermi_level": {"−1.5 to 0 eV": 1.26, "−0.3 to 0 eV": 1.02, "0 to 0.3 eV": 0.62, "0 to 1.5 eV": 0.87}, "shares_at_the_fermi_level_percent": {"Rh 4d": 76, "V 3d": 10, "Ga 4p": 2, "Ga 4s": 2, "the rest": 11}, "states_at_the_fermi_level_per_eV_per_atom_of_its_element": {"V 3d": 0.59, "Rh 4d": 0.76, "Ga 4s": 0.11, "Ga 4p": 0.12}}, "structure": {"cell": {"a": 3.794, "c": 7.564}, "sites": [["V", "1a", 0, 0, 0], ["Rh", "1c", 0.5, 0.5, 0], ["Rh", "1d", 0.5, 0.5, 0.5], ["Rh", "4i", 0, 0.5, 0.2435], ["Ga", "1b", 0, 0, 0.5]], "relaxed_in": "r²SCAN", "starting_structure": "a calculated one from the Alexandria database"}, "ground_state": {"method": "r²SCAN", "program": "our DFT code", "energy_above_hull_meV_per_atom": 9, "magnetic_order": "none"}, "notes_on_the_results": {"notes": ["Within 1.5 eV of the Fermi level the density of states, per eV and atom and averaged over about 0.1 eV, is highest (1.69) at −1.00 eV. Within 1.5 eV of the Fermi level it is lowest (0.58) at +0.50 eV."]}, "run_times": {"this_property": ["Our DFT code, r²SCAN single point with density of states (8 atoms, 405 k-points, 2,601-point k-mesh for the density of states): 41 s on 4 vCPUs (AMD EPYC)."]}}